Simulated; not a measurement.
{"formula": "LaY3Cu4", "space_group": "P4/mmm", "property": "plasma frequency and Fermi velocity", "method": {"name": "r²SCAN", "program": "The DFT code and BoltzTraP2 26.3.1", "known_error": "In our tests on 28 metals, its plasma frequencies missed the measured ones by 13% in the median and were mostly too high, most of all in the magnets Fe and FeSn, at 1.7 and 2.6 times the measured."}, "notes": ["BoltzTraP2 interpolated the bands from 5110 irreducible k-points. The sums over the Fermi surface are at 300 K, without spin–orbit coupling. The plasma frequency is Drude's, unscreened. All electrons are taken to have one mean free path λ, which isn't calculated. Correlations that make electrons heavier are left out."], "values": {"plasma_frequency_eV": 4.7, "rms_fermi_velocity_1e5_m_per_s": 5.57, "resistivity_times_mean_free_path_1e-16_ohm_m2": 12.7, "lowest_plasma_frequency_eV": 4.69, "highest_plasma_frequency_eV": 4.71, "resistivity_times_mean_free_path_along_best_axis_1e-16_ohm_m2": 12.6, "resistivity_times_mean_free_path_along_worst_axis_1e-16_ohm_m2": 13.1}, "structure": {"cell": {"a": 4.965, "c": 7.016}, "sites": [["La", "1a", 0, 0, 0], ["Y", "1b", 0, 0, 0.5], ["Y", "1c", 0.5, 0.5, 0], ["Y", "1d", 0.5, 0.5, 0.5], ["Cu", "4i", 0, 0.5, 0.2644]], "relaxed_in": "r²SCAN", "starting_structure": "a calculated one from the Alexandria database"}, "ground_state": {"method": "r²SCAN", "program": "dft", "energy_above_hull_meV_per_atom": 41, "magnetic_order": "none"}, "notes_on_the_results": {"notes": ["The plasma frequency is 4.71 eV in the ab plane and 4.69 along c, with a root mean square of 4.70. On their own k-mesh, these sums have 0.59 states per eV and atom at the Fermi level.", "The resistivity times λ is 12.6 × 10⁻¹⁶ Ω m² in the ab plane and 13.1 along c, with a harmonic mean of 12.7."]}, "run_times": {"this_property": ["r²SCAN single point with band energies, 2 runs (8 atoms, 256 k-points): 17 s (bands at 126 k-points) and 18 s (bands at 60 k-points) on 4 vCPUs (AMD EPYC).", "r²SCAN single point with band energies, 13 runs (8 atoms, 256 k-points): from 11 s (bands at 280 k-points) to 25 s (bands at 1,277 k-points) on 16 vCPUs (AMD EPYC), summing to 3.7 min.", "BoltzTraP2, band interpolation and Boltzmann transport, 5 runs (8 atoms, 7 bands): from 6 s (60 irreducible k-points) to 32 s (1,869 irreducible k-points) on 4 vCPUs (AMD EPYC), summing to 62 s.", "BoltzTraP2, band interpolation and Boltzmann transport (8 atoms, 7 bands, 5,110 irreducible k-points): 2.3 min on 32 vCPUs (AMD EPYC).", "Together these used 2.3 vCPU-hours."]}}